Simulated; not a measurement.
{"material": "amorphous Ti₅₆Zr₄₄ oxide", "nominal_atomic_percent": {"O": 66.67, "Ti": 18.67, "Zr": 14.67}, "how_its_cells_were_made": "The learned potential PET-MAD-S 1.6 cooled 6 melts of about 102 atoms (starting temperature 3400 to 4200 K) at 76 to 92 K/ps, with its pressure corrected to DFT's, to 45% of their starting temperature, and then to 300 K in a few ps. VASP, in r²SCAN+rVV10 without spin, then relaxed each glass's atoms and volume at 0 K. Springs kept the hot anions from pairing. So fast a quench leaves more disorder than a real glass has, and the composition may really crystallise or unmix.", "cell": "Number 5 of 6. One cell's values scatter about the glass's.", "atoms_in_the_cell": {"O": 68, "Ti": 19, "Zr": 15}, "structure": {"method": "A learned potential's quench, last relaxed in r²SCAN+rVV10 by our DFT code.", "cubic_cell_side_angstrom": 10.571, "positions_angstrom": {"O": [[4.89, 4.97, 1.2], [1.0, 7.5, 9.7], [2.91, 6.18, 6.51], [8.88, 0.48, 2.55], [9.33, 7.72, 8.82], [6.38, 7.54, 4.0], [0.94, 1.04, 4.75], [10.57, 9.93, 0.53], [2.7, 6.43, 1.64], [5.97, 0.68, 7.74], [0.17, 5.29, 0.67], [2.24, 3.79, 10.05], [8.0, 7.1, 6.05], [9.48, 2.01, 0.62], [1.51, 1.49, 2.04], [2.07, 4.02, 2.02], [7.72, 2.49, 7.85], [1.6, 1.43, 10.09], [6.48, 2.3, 3.56], [2.95, 9.53, 9.92], [1.06, 7.09, 3.52], [4.1, 0.52, 1.15], [3.25, 0.12, 4.03], [6.14, 5.06, 3.76], [2.75, 3.11, 5.03], [6.29, 6.82, 8.95], [9.85, 3.85, 2.52], [9.74, 0.48, 6.58], [6.1, 9.91, 2.86], [5.13, 9.5, 5.67], [7.39, 0.1, 5.39], [3.51, 3.85, 7.71], [0.81, 9.47, 7.99], [0.87, 4.77, 4.6], [4.13, 2.17, 3.19], [2.17, 9.11, 1.68], [3.8, 8.09, 7.81], [8.96, 5.76, 3.9], [7.27, 9.0, 7.39], [4.42, 1.92, 9.25], [9.26, 7.44, 2.21], [1.4, 2.36, 7.43], [8.06, 4.36, 5.79], [4.58, 8.06, 1.17], [10.29, 3.66, 6.38], [9.03, 2.35, 4.29], [7.69, 9.33, 0.95], [8.44, 8.81, 4.22], [8.57, 6.07, 10.57], [5.55, 6.98, 6.29], [2.3, 8.94, 5.89], [3.65, 5.27, 3.82], [3.03, 0.58, 7.68], [7.04, 1.27, 0.83], [10.04, 3.84, 9.27], [7.65, 4.25, 1.37], [3.51, 6.26, 9.75], [5.11, 2.05, 5.79], [5.74, 4.38, 9.04], [0.13, 9.28, 4.18], [8.54, 5.5, 8.12], [0.09, 7.34, 6.03], [5.58, 4.57, 6.33], [5.69, 9.71, 9.93], [0.83, 5.62, 7.96], [8.9, 10.37, 9.27], [6.73, 6.81, 1.63], [3.71, 7.81, 3.99]], "Ti": [[2.4, 0.22, 0.78], [10.17, 5.83, 9.49], [7.78, 7.27, 7.97], [9.96, 7.46, 4.4], [2.72, 2.31, 8.83], [9.13, 5.53, 1.77], [6.96, 8.7, 5.47], [2.38, 1.8, 3.68], [8.92, 0.23, 0.6], [6.88, 5.69, 5.31], [9.59, 4.08, 4.64], [10.47, 9.06, 9.51], [5.89, 10.43, 0.99], [1.96, 5.43, 3.23], [3.18, 4.97, 0.54], [4.02, 8.04, 5.82], [7.63, 8.26, 2.44], [3.04, 7.93, 0.34], [9.02, 3.81, 7.7]], "Zr": [[0.62, 3.08, 0.7], [1.29, 0.45, 6.66], [5.55, 2.71, 7.71], [8.08, 2.47, 2.34], [5.35, 0.63, 4.23], [4.51, 9.98, 8.42], [4.93, 6.62, 2.71], [9.38, 0.29, 4.48], [4.6, 5.84, 7.89], [2.04, 9.01, 3.7], [1.75, 4.23, 6.51], [7.95, 0.4, 7.57], [6.6, 5.41, 0.02], [1.52, 7.49, 7.47], [4.85, 3.58, 4.44]]}}, "density": {"method": "The volume that VASP's r²SCAN+rVV10 gave after the learned potential's quench.", "known_error": "It was 4% from the measured density (root mean square) in 45 oxide glasses and dense films.", "g_per_cm3": 4.73}, "thermal_conductivity": {"method": "Calculated by the harmonic theory of Allen and Feldman, in r²SCAN+rVV10 without spin, by our plane-wave PAW DFT code. That relaxed the cell's atoms again at its volume, to 0.003 eV/Å, and found its force constants by perturbation theory, at 500 eV and Γ. They were interpolated to 4×4×4 wavevectors, with the long-ranged forces of the Born charges. A mode's diffusivity sums its couplings to the others by the heat flux, and we gave that sum's delta function a Gaussian's standard deviation of 1.2 meV, which is four spacings of the lower half of the modes. The modes have Bose–Einstein statistics, and the structure is frozen at every temperature. Anharmonicity, the long free paths of sound waves, any electrons' heat and a film's interfaces are left out.", "known_error": "It usually reads low, and it failed its check on films. For about 55 bulk oxide glasses at room temperature, it gave a median 0.8 of the measured value, and 0.65 to 1.1 for eight in ten. About a quarter of those were measured as diffusivities, which we multiplied by our own heat capacities. For 19 oxide and nitride films the median was 0.8 too, but that range was 0.5 to 1.6, and it predicted the changes between one laboratory's films no better than assuming none. In–Zn and In–Ga–Zn oxides read 0.45 to 0.75, and no oxide of Hf or Zr could be checked. Other temperatures are nearly unchecked, and the cold values can be much lower still, as Si₃N₄'s was at 100 K.", "at_300_k_w_per_m_k": 1.15, "along_x_y_and_z_at_300_k_w_per_m_k": [1.13, 1.19, 1.12], "by_temperature_w_per_m_k": {"100 K": 0.504, "150 K": 0.749, "200 K": 0.929, "250 K": 1.06, "300 K": 1.15, "400 K": 1.26, "500 K": 1.33, "600 K": 1.36}}, "dielectric_response": {"method": "Perturbation theory in r²SCAN+rVV10 by our DFT code, on a shifted 2×2×2 mesh, with the ions' part from the harmonic modes at Γ. One soft mode can dominate that part in a cell.", "known_error": "These weren't themselves checked against measurements. In 356 oxide cells both constants were a median 2% above those of a method in VASP, whose static constant erred by about 25% against measured oxides. That one was 1.6 to 1.8 times too high for five of nine films with much La or Zr, and only 0.4 to 0.6 of the four highest measured constants, those of Nb₂O₅, SrTa₂O₆, LaLuO₃ and a bismuth borate.", "electronic_dielectric_constant": 5.25, "static_dielectric_constant": 25.5, "mean_born_charges_e": {"O": -2.61, "Ti": 4.98, "Zr": 5.5}}, "run_times": ["r²SCAN+rVV10 relaxation, perturbation theory with a field and Allen–Feldman sums in our DFT code (102 atoms): 582 s on 16 vCPUs (AMD EPYC)."]}